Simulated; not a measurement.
{"formula": "AlBr3", "space_group": "P2_1/c", "property": "effective masses", "method": {"name": "r²SCAN+rVV10 without spin–orbit coupling or phonons, as the bare bands' conductivity masses, averaged over each edge's carriers at 300 K", "program": "The DFT code and BoltzTraP2 26.3.1"}, "notes": ["A carrier's mass is the harmonic mean over directions.", "The distance to the next band is the least at one k-point, among the states within 0.1 eV of the edge.", "The remaining notes are on the crystal's structure and ground state.", "A real form can lie above another if it is made at high pressure or temperature. DFT can also misrank two forms, as r²SCAN puts rutile above anatase, and hcp Co above bcc.", "Another structure of this formula may hold other molecules, as an isomer does, and then isn't a form of the same compound.", "In a crystal of molecules, the gap in r²SCAN+rVV10 was typically 35 to 45% narrower than by G₀W₀ in our tests."], "caution": "Some of these results are doubtful; see the notes after them.", "values": {"electron_mass_mₑ": 0.42, "electron_masses_by_direction_mₑ": {"normal to the bc plane": 0.38, "along c": 0.43, "along b": 0.45}, "electron_density_of_states_mass_mₑ": 0.41, "effective_density_of_conduction_states_at_300_K_per_cm3": 6.5e+18, "conduction_bottom_at": "Γ", "distance_to_the_next_conduction_band_eV": 0.44, "hole_mass_mₑ": 3.9, "hole_masses_by_direction_mₑ": {"at 14° from a": 2.4, "along b": 5.4, "at 14° from the normal to the ab plane": 6.2}, "hole_density_of_states_mass_mₑ": 6.2, "effective_density_of_valence_states_at_300_K_per_cm3": 3.9e+20, "valence_top_at": "Γ", "distance_to_the_next_valence_band_eV": 0.0}, "structure": {"cell": {"a": 7.436, "b": 6.894, "c": 10.069, "beta": 96.84}, "sites": [["Al", "4e", 0.2012, 0.0952, 0.0494], ["Br", "4e", 0.0784, 0.5713, 0.3475], ["Br", "4e", 0.251, 0.0923, 0.5058], ["Br", "4e", 0.4116, 0.5874, 0.6693]], "relaxed_in": "r²SCAN+rVV10", "starting_structure": "a measured one from the Crystallography Open Database"}, "ground_state": {"method": "r²SCAN+rVV10", "program": "dft", "energy_above_hull_meV_per_atom": 26, "magnetic_order": "none"}, "notes_on_the_results": {"notes": ["The remaining notes are on the crystal's structure and ground state.", "Its volume ends 6% smaller than in the measured structure from which it began. The calculation leaves out thermal and zero-point expansion.", "The crystal lies 26 meV per atom above another structure of this formula, one built by analogy with a form of InBr₃, in space group C2/m."], "on_the_method": {"known_error": "We have no test on crystals of molecules or on bands as narrow as its holes', whose masses depend strongly on the functional, and whose real carriers often hop as small polarons."}}, "run_times": {"this_property": ["r²SCAN+rVV10 single point with band energies, 6 runs (16 atoms, 18 k-points): from 8 s (bands at 39 k-points) to 28 s (bands at 320 k-points) on 16 vCPUs, summing to 84 s.", "BoltzTraP2, band interpolation and Boltzmann transport (16 atoms, 10 bands, 537 irreducible k-points): 22 s on 4 vCPUs (AMD EPYC).", "Together these used 24 vCPU-minutes."]}}